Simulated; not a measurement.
{"formula": "Rb3Ag2CeCl9", "space_group": "P-3m1", "property": "band gap", "method": {"name": "HSE06, without phonons or spin–orbit coupling, but for the values that name the coupling", "program": "dft", "known_error": "In our three tests on gaps that end in an empty f level, HSE06 without spin–orbit coupling lay 0 to 1.1 eV above the measured optical gap."}, "notes": ["The change that spin–orbit coupling makes to the gap is from HSE06 made self-consistent with it."], "values": {"band_gap_eV": 0.99, "gap_type": "indirect", "valence_top_at": "Γ", "conduction_bottom_at": "M", "least_direct_gap_eV": 1.06, "least_direct_gap_at": "Γ", "band_gap_with_spin_orbit_eV": 0.86, "least_direct_gap_with_spin_orbit_eV": 0.93}, "structure": {"cell": {"a": 7.408, "c": 9.318}, "sites": [["Rb", "1a", 0, 0, 0], ["Rb", "2d", "1/3", "2/3", 0.2732], ["Ag", "2d", "1/3", "2/3", 0.8436], ["Ce", "1b", 0, 0, 0.5], ["Cl", "3e", 0.5, 0, 0], ["Cl", "6i", 0.1665, 0.8335, 0.6653]], "relaxed_in": "r²SCAN+rVV10", "starting_structure": "a calculated one from the Alexandria database"}, "ground_state": {"method": "r²SCAN+rVV10", "program": "dft", "energy_above_hull_meV_per_atom": 38, "band_gap_eV": 0.18, "magnetic_order": "none"}, "run_times": {"this_property": ["HSE06 single point with band energies, 2 runs (15 atoms): 97 s (18 k-points, bands at 2 k-points) and 4.4 min (36 k-points, bands at 3 k-points) on 16 vCPUs (Intel Xeon).", "HSE06 single point, 2 runs (15 atoms): 85 s (18 k-points) and 1.8 min (36 k-points) on 16 vCPUs (Intel Xeon).", "r²SCAN+SOC single point with band energies (15 atoms, 36 k-points, with a search for the band edges over many further k-points): 26 s on 16 vCPUs (Intel Xeon).", "HSE06+SOC single point with band energies, 2 runs (15 atoms, 18 k-points): 6.7 min (bands at 1 k-point) and 27 min (bands at 10 k-points) on 32 vCPUs (Intel Xeon).", "r²SCAN single point, 2 runs (15 atoms): 13 s (18 k-points) and 49 s (100 k-points) on 4 vCPUs.", "r²SCAN single point with band energies (15 atoms, 72 k-points, bands at 38 k-points): 12 s on 16 vCPUs (Intel Xeon).", "r²SCAN single point with band energies (15 atoms, 72 k-points, bands at 6 k-points): 16 s on 4 vCPUs (AMD EPYC).", "Together these used 21 vCPU-hours."]}}